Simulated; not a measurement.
{"formula": "MgNiMn3O8", "space_group": "R-3m", "property": "magnetic ground state among collinear orders", "method": {"name": "r²SCAN+U (U = 2.4 eV on Ni and 1.7 eV on Mn)", "program": "dft", "known_error": "On oxides and halides with a U in our tests, it told rightly whether a magnet has a net moment or is an antiferromagnet in 158 of 184, missed measured ordered moments by 0.3 μB on average, and gave an order to 10 of 11 that really have none. Its competing phases and elements may have used one too. Put on one zero, their energies agreed within 0.13 meV per atom in nine of ten, but about one magnetic run in fifty ended in another state."}, "notes": ["The moments are spins alone, and a site's is that within a sphere whose radius is about 0.4 of its atom's shortest bond.", "A label such as O1 counts that element's sites, in the structure's order.", "In our tests on oxides, the gap in r²SCAN with a U missed measured ones by 0.5 eV on average, and was about as often too wide as too narrow."], "caution": "Some of these results are doubtful; see the notes after them.", "structure": {"cell": {"a": 5.79, "c": 14.433}, "sites": [["Mg", "3a", 0, 0, 0], ["Ni", "3b", 0, 0, 0.5], ["Mn", "9e", 0.5, 0, 0], ["O", "6c", 0, 0, 0.2662], ["O", "18h", 0.1542, 0.8458, 0.5969]], "relaxed_in": "r²SCAN+U (U = 2.4 eV on Ni and 1.7 eV on Mn)", "starting_structure": "a calculated one from the Materials Project"}, "values": {"magnetic_order": "ferrimagnetic", "kind_of_order_is_decided_in_this_method": true, "net_moment_μB_per_formula_unit": 7.0, "magnetisation_T": 0.58, "site_moments_μB": {"Ni": -1.7, "Mn": 2.69, "O1": -0.07, "O2": -0.06}, "list_of_orders": [{"order": "the ground state's order (spins opposed in none of the Mn–Mn pairs at 2.90 Å, all of the Mn–Ni pairs at 2.93 Å and none of the Mn–Mn pairs at 5.02 Å)", "energy_meV_per_magnetic_atom": -15.9}, {"order": "spins opposed in none of the Mn–Mn pairs at 2.90 Å, half of the Mn–Ni pairs at 2.93 Å and none of the Mn–Mn pairs at 5.02 Å", "energy_meV_per_magnetic_atom": -9.5}, {"order": "parallel spins", "energy_meV_per_magnetic_atom": 0}]}, "ground_state": {"method": "r²SCAN+U", "program": "dft", "energy_above_hull_meV_per_atom": 43}, "notes_on_the_results": {"notes": ["By their coarse meshes of k-points, the list's energies can be several meV off.", "Spins are parallel out to 2.90 Å, and opposed in all of the Mn–Ni pairs at 2.93 Å.", "This is the lowest state found from ten collinear starts. The list's distances and energies, per Ni or Mn atom, are from rougher runs with fewer k-points, on the structure relaxed from parallel spins. With the two compared states relaxed and with the full k-points, this state lies 16.1 meV per Ni or Mn atom below parallel spins. The list leaves out further states, from +3.6 up."]}}